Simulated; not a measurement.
{"formula": "MgCd4Se5", "space_group": "I-4", "property": "point defect", "of": {"defect": "N on Se's site", "site": ["Se", "8g", 0.0973, 0.8044, 0.757]}, "method": {"name": "HSE06 supercell at one k-point, with the atoms held where r²SCAN+rVV10 left them after a search in PBEsol, and corrected for its size", "program": "VASP 6.6.1, with our DFT code for the band gap and the permittivities, and pydefect 0.10.1 for the correction", "known_error": "Only two deep acceptors' levels were checked, which were 0.06 and 0.13 eV deeper than measured; it binds localised holes less deeply than our study in r²SCAN, by up to 2 eV in the widest gaps."}, "notes": ["Only the nearest neighbours are listed, so longer bonds may be left out.", "The remaining notes are on the crystal's structure and ground state.", "The gap in r²SCAN+rVV10 is typically 20 to 30% too narrow, by our tests."], "caution": "Some of these results are doubtful; see the notes after them.", "structure": {"cell": {"a": 9.589, "c": 6.065}, "sites": [["Mg", "2a", 0, 0, 0], ["Cd", "8g", 0.1003, 0.2984, 0.5008], ["Se", "2c", 0, 0.5, 0.25], ["Se", "8g", 0.0973, 0.8044, 0.757]], "relaxed_in": "r²SCAN+rVV10", "starting_structure": "a calculated one, made by putting other elements into a structure from the Materials Project or the Crystallography Open Database and relaxing it with the learned potential PET-OMat"}, "values": {"host_band_gap_eV": 1.94, "stable_charges": [2, 1, -1], "transition_levels": [{"charges": "+2/+1", "above_valence_band_eV": 0.04, "below_conduction_band_eV": 1.9}, {"charges": "+1/-1", "above_valence_band_eV": 0.39, "below_conduction_band_eV": 1.55}]}, "ground_state": {"method": "r²SCAN+rVV10", "program": "our DFT code", "energy_above_hull_meV_per_atom": 6, "magnetic_order": "none"}, "notes_on_the_results": {"notes": ["Charges from +3 to −1 were calculated, in a supercell of 50 atoms whose images lie 9.6 Å apart. There, at one mean-value k-point, away from Γ, VASP relaxed 19 defect structures with PBEsol, and then, with r²SCAN+rVV10, the best at each charge that the defect held. A relaxation stops, often at its first step in the second functional, once it is predicted to gain under 4 meV more in the first or 8 meV in the second, and that gain is counted. One that runs out of steps may have up to 50 meV left. The size correction (after Kumagai and Oba) uses a static permittivity of 9.0. Of two sites it is on the one that is lowest at a charge of −1, by 0.27 eV in PBEsol. Its other charges were started only there, and on another site its levels may differ.", "VASP then ran HSE06 on five of the defect's structures and on the perfect cell, with the atoms held. Those are the states that were stable in r²SCAN or might become so, and the hybrid hasn't tested any other charge. The valence-band top is the perfect cell's highest level, moved by r²SCAN's step from its k-point to the true top, and the gap of 1.9 eV is HSE06's by our DFT code.", "As the Fermi level rises through the gap, the defect's charge goes from +2 to +1, then −1. (+2/+1) lies 0.04 eV above the valence-band top and 1.90 eV below the conduction-band bottom. (+1/−1) lies 0.39 eV above the valence-band top and 1.55 eV below the conduction-band bottom. It takes more than one electron at once (negative U), and there the charge 0 lies 0.11 eV higher.", "Counting from the valence-band top, the study from r²SCAN+rVV10's energies, in the same gap, has (+2/+1) at 0.00 eV; (+1/0) unsettled at 0.02 eV; (0/−1) at 0.33 eV. That study's energy at a charge of 0 isn't plain r²SCAN's, whose self-interaction tends to spread a carrier. The trapped hole's energy is taken from its orbital, as calculated in the same structure without that carrier.", "At a charge of −1, it has 1 Mg at 2.00 Å and 3 Cd at 2.18 Å, where Se had 1 Mg at 2.56 Å and 3 Cd at 2.64 Å. At a charge of +1, it has 1 Se at 1.96 Å, 1 Mg at 2.04 Å and 2 Cd at 2.24 Å, where Se had 1 Mg at 2.56 Å and 3 Cd at 2.64 Å (of which 1 Cd is now 4.51 Å away), and lies 1.2 Å off the site, and one Se atom has moved 1.1 Å towards the defect's site. At a charge of +2, with one unpaired electron and 83% of the atoms' spin on one Se and one N, it has 1 Se at 1.85 Å, 1 Mg at 2.09 Å and 2 Cd at 2.31 to 2.34 Å, where Se had 1 Mg at 2.56 Å and 3 Cd at 2.64 Å (of which 1 Cd is now 4.64 Å away), and lies 1.3 Å off the site, and one Se atom has moved 1.3 Å towards the defect's site.", "With self-interaction taken out, the study in r²SCAN traps a hole 0.33 eV from the valence-band top, at a charge of 0. Methods can differ by half an eV or more on such a carrier, even on one structure.", "That near the valence-band top, and at so high a charge, (+2/+1) may not lie in the gap at all, given the error of the correction for the cell's size."]}, "run_times": {"this_property": ["Our DFT code, r²SCAN single point, 2 runs (10 atoms): 7 s (32 k-points) and 14 s (160 k-points) on 4 vCPUs (AMD EPYC).", "Our DFT code, r²SCAN single point with band energies, 2 runs (10 atoms, 32 k-points): 7 s (bands at 3 k-points) and 23 s (bands at 45 k-points) on 4 vCPUs (AMD EPYC).", "Our DFT code, HSE06 single point (10 atoms, 45 k-points): 44 s on 16 vCPUs (Intel Xeon).", "Our DFT code, r²SCAN single point with band energies (10 atoms, 81 k-points, bands at 4 k-points): 11 s on 4 vCPUs (AMD EPYC).", "Our DFT code, r²SCAN DFPT Γ-point phonons, permittivity and Born charges with their ground state (10 atoms, 48 k-points, 192-point k-mesh for the density and further k-points of its own for the field's response): 6.6 min on 4 vCPUs (Intel Xeon Platinum 8488C).", "pydefect, finite-size charge corrections, 28 runs: 1 to 3 s each on 4 vCPUs, summing to 64 s.", "Its runs, timed or not, include those on the perfect crystal, and the semilocal search for the defect's structures."]}}